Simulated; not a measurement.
{"formula": "Sr6Pt11Sn12", "space_group": "Ibam", "property": "electric field gradients and quadrupole couplings", "method": {"name": "r²SCAN", "program": "dft", "known_error": "These runs use's own PAW data, which differ from the ground state's."}, "notes": ["The gradients are for atoms at rest. Vzz is the tensor's principal value of largest size. A coupling is the size of eQVzz/h, for the isotope's tabulated quadrupole moment Q (Stone, IAEA, INDC(NDS)-0833, 2021). A site's number counts its element's sites in the structure's order.", "Spin–orbit coupling is left out, which can move the gradients at and beside Pt and Sn. In our tests it moved some heavy elements' by next to nothing, and Bi's in Bi₂Se₃ by over half."], "caution": "Some of these results are doubtful; see the notes after them.", "structure": {"cell": {"a": 6.658, "b": 20.738, "c": 19.756}, "sites": [["Sr", "8j", 0.2307, 0.3789, 0], ["Sr", "16k", 0.2345, 0.1224, 0.1642], ["Pt", "4a", 0, 0, 0.25], ["Pt", "8h", 0, 0, 0.1042], ["Pt", "8i", 0, 0.5, 0.0737], ["Pt", "8j", 0.2361, 0.1832, 0], ["Pt", "16k", 0.2425, 0.3157, 0.1667], ["Sn", "8g", 0, 0.2489, 0.25], ["Sn", "8j", 0.2039, 0.0535, 0], ["Sn", "16k", 0.0131, 0.2504, 0.4171], ["Sn", "16k", 0.2097, 0.4449, 0.1748]], "relaxed_in": "r²SCAN", "starting_structure": "a calculated one from the Materials Project"}, "values": {"sites": {"Sr1": {"Vzz_1e21_V_per_m2": 1.61, "asymmetry": 0.73, "isotope": "87Sr", "quadrupole_coupling_size_MHz": 11.9, "highest_NQR_line_MHz": 1.89}, "Sr2": {"Vzz_1e21_V_per_m2": 1.48, "asymmetry": 0.46, "isotope": "87Sr", "quadrupole_coupling_size_MHz": 10.9, "highest_NQR_line_MHz": 1.78}, "Pt1": {"Vzz_1e21_V_per_m2": 27.4, "asymmetry": 0.6, "Vzz_axis": "along b"}, "Pt2": {"Vzz_1e21_V_per_m2": -23.7, "asymmetry": 0.95, "Vzz_axis": "along c (towards a neighbouring Pt)"}, "Pt3": {"Vzz_1e21_V_per_m2": 23.6, "asymmetry": 0.85, "Vzz_axis": "along b"}, "Pt4": {"Vzz_1e21_V_per_m2": -6.43, "asymmetry": 0.07, "Vzz_axis": "towards a neighbouring Sn"}, "Pt5": {"Vzz_1e21_V_per_m2": 3.46, "asymmetry": 0.75, "Vzz_axis": "at 86° to its shortest bond (to Sn)"}, "Sn1": {"Vzz_1e21_V_per_m2": -10.0, "asymmetry": 0.48}, "Sn2": {"Vzz_1e21_V_per_m2": 5.38, "asymmetry": 0.28}, "Sn3": {"Vzz_1e21_V_per_m2": -12.4, "asymmetry": 0.18}, "Sn4": {"Vzz_1e21_V_per_m2": 14.7, "asymmetry": 0.36}}}, "ground_state": {"method": "r²SCAN", "program": "dft", "energy_above_hull_meV_per_atom": 0, "magnetic_order": "none"}, "notes_on_the_results": {"notes": ["At Pt5, a coarser mesh of k-points changes the gradient by 6%.", "By Löwdin's projections in the DFT code, Pt1's d orbitals hold 9.10 electrons, and dxy + dx²−y² − (dxz + dyz)/2 − dz² is −0.15, with z along the axis of Vzz; Pt2's d orbitals hold 9.11 electrons, and dxy + dx²−y² − (dxz + dyz)/2 − dz² is +0.08, with z along the axis of Vzz; Pt3's d orbitals hold 9.13 electrons, and dxy + dx²−y² − (dxz + dyz)/2 − dz² is −0.12, with z along the axis of Vzz. These counts move charge from anions to cations, so they compare only between sites with like neighbours, and to about 0.03 electron. A positive imbalance makes Vzz more positive, but uneven p orbitals, which aren't counted, often outweigh it.", "The gradient at Pt1, Pt2, Pt3, Pt4 and Pt5 is what is left of large parts that cancel.", "At Sr1, Sr2, Sn1, Sn2, Sn3 and Sn4, a coarser mesh of k-points may change the gradient by up to a quarter, or by 0.04 × 10²¹ V/m² where it is small.", "We haven't compared a gradient at Pt1, Pt2, Pt3, Pt4 and Pt5 with measurement, so the known error doesn't cover it.", "Where the asymmetry is near 1, Vzz's sign and axis say little."]}, "run_times": {"this_property": ["r²SCAN single point with electric field gradients (58 atoms, 81 k-points): 2.5 min on 16 vCPUs (Intel Xeon).", "r²SCAN single point with electric field gradients on a coarser k-mesh as a check (58 atoms, 48 k-points): 60 s on 16 vCPUs (Intel Xeon).", "r²SCAN single point (58 atoms, 81 k-points): 5.0 min on 16 vCPUs (Intel Xeon).", "Together these used 2.3 vCPU-hours."]}}